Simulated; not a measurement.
{"formula": "CuRh2O6", "space_group": "Pmn2_1", "property": "magnetic ground state among collinear orders", "method": {"name": "r²SCAN", "program": "dft", "known_error": "On insulators without a U in our tests, it told rightly whether a magnet has a net moment or is an antiferromagnet in 124 of 135, missed measured ordered moments by 0.4 μB on average, and gave an order to 9 of 22 that really have none. Its competing phases and elements may have used any of our builds. Put on one zero, their energies agreed within 0.13 meV per atom in nine of ten, but about one magnetic run in fifty ended in another state."}, "notes": ["The moments are spins alone, and a site's is that within a sphere whose radius is about 0.4 of its atom's shortest bond. That holds only a third to three quarters of a 4d or 5d ion's spin.", "A label such as O2 counts that element's sites, in the structure's order.", "The crystal's structure is within 0.1 Å of space group Pnnm.", "r²SCAN binds monovalent Cu in oxides too weakly against divalent Cu and the metal, by about 0.1 eV for each Cu atom in our test against measurement. So it makes Cu₂O unstable against CuO and Cu, though the real one is stable."], "caution": "Some of these results are doubtful; see the notes after them.", "structure": {"cell": {"a": 9.155, "b": 4.525, "c": 4.406}, "sites": [["Cu", "2a", 0, 0.2477, 0], ["Rh", "4b", 0.1668, 0.7474, 0.4995], ["O", "2a", 0, 0.5719, 0.2874], ["O", "2a", 0, 0.9287, 0.705], ["O", "4b", 0.1669, 0.065, 0.2079], ["O", "4b", 0.1675, 0.4315, 0.7874]], "relaxed_in": "r²SCAN", "starting_structure": "a calculated one from the Open Quantum Materials Database"}, "values": {"magnetic_order": "antiferromagnetic", "kind_of_order_is_decided_in_this_method": true, "net_moment_μB_per_formula_unit": 0.0, "site_moments_μB": {"Cu": [0.85, -0.85], "Rh": [0.49, -0.49], "O2": [0.23, -0.23], "O1": [0.08, -0.08], "O3": [0.3, -0.3]}, "list_of_orders": [{"order": "the ground state's order (spins opposed in none of the Cu–Rh pairs at 3.05 Å, none of the Rh–Rh pairs at 3.06 Å, half at 3.50 Å and half of the Cu–Cu pairs at 4.47 Å)", "energy_meV_per_magnetic_atom": -17.3}, {"order": "spins opposed in none of the Cu–Rh pairs at 3.05 Å, all of the Rh–Rh pairs at 3.06 Å, half at 3.50 Å and half of the Cu–Cu pairs at 4.47 Å (0.4 μB on Rh)", "energy_meV_per_magnetic_atom": -13.7}, {"order": "spins opposed in all of the Cu–Rh pairs at 3.05 Å, none of the Rh–Rh pairs at 3.06 Å, half at 3.50 Å and half of the Cu–Cu pairs at 4.47 Å (0.4 μB on Rh)", "energy_meV_per_magnetic_atom": -1.9}, {"order": "parallel spins (0.3 μB on Rh)", "energy_meV_per_magnetic_atom": 0}]}, "ground_state": {"method": "r²SCAN", "program": "dft", "energy_above_hull_meV_per_atom": 62}, "notes_on_the_results": {"notes": ["By their coarse meshes of k-points, the list's energies can be several meV off.", "The crystal's relaxation began in space group P4_2/mnm with 18 atoms in the primitive cell, and didn't keep that symmetry.", "Spins are parallel out to 3.05 Å, and opposed in all of the Rh–Rh pairs at 3.49 Å and in half of the Cu–Rh pairs at 3.51 Å. The spins form (010) layers 2.3 Å apart, two up and two down. In the usual tetragonal axes of the undistorted crystal, they are (100) layers.", "This is the lowest state found from 23 collinear starts. The list's distances and energies, per Cu or Rh atom, are from rougher runs with fewer k-points, on the structure relaxed from parallel spins. With the two compared states relaxed and with the full k-points, this state lies 20 meV per Cu or Rh atom below parallel spins. The list leaves out further states, from +0.3 up.", "Without a U, the gap in r²SCAN of a compound with moments on an open d shell can be several times too narrow.", "The ground state leaves out spin–orbit coupling, which is strong on Rh, and can change or remove the moments, and with them the order and any gap."]}}